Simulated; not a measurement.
{"formula": "ScTa2C3", "space_group": "Immm", "property": "plasma frequency and Fermi velocity", "method": {"name": "r²SCAN", "program": "The DFT code and BoltzTraP2 26.3.1", "known_error": "In our tests on 28 metals, its plasma frequencies missed the measured ones by 13% in the median and were mostly too high, most of all in the magnets Fe and FeSn, at 1.7 and 2.6 times the measured."}, "notes": ["BoltzTraP2 interpolated the bands from 1178 irreducible k-points. The sums over the Fermi surface are at 300 K, without spin–orbit coupling. The plasma frequency is Drude's, unscreened. All electrons are taken to have one mean free path λ, which isn't calculated. Correlations that make electrons heavier are left out."], "values": {"plasma_frequency_eV": 5.35, "rms_fermi_velocity_1e5_m_per_s": 7.38, "resistivity_times_mean_free_path_1e-16_ohm_m2": 13.1, "lowest_plasma_frequency_eV": 4.72, "highest_plasma_frequency_eV": 5.67, "resistivity_times_mean_free_path_along_best_axis_1e-16_ohm_m2": 11.6, "resistivity_times_mean_free_path_along_worst_axis_1e-16_ohm_m2": 16.4}, "structure": {"cell": {"a": 3.18, "b": 4.484, "c": 9.579}, "sites": [["Sc", "2a", 0, 0, 0], ["Ta", "4i", 0, 0, 0.335], ["C", "2d", 0.5, 0, 0.5], ["C", "4j", 0.5, 0, 0.1725]], "relaxed_in": "r²SCAN", "starting_structure": "a calculated one from the Alexandria database"}, "ground_state": {"method": "r²SCAN", "program": "dft", "energy_above_hull_meV_per_atom": 0, "magnetic_order": "none"}, "notes_on_the_results": {"notes": ["The plasma frequency is 5.67 eV along b, 5.61 along a and 4.72 along c, with a root mean square of 5.35. On their own k-mesh, these sums have 0.23 states per eV and atom at the Fermi level.", "The resistivity times λ is 11.6 × 10⁻¹⁶ Ω m² along a, 12.2 along b and 16.4 along c, with a harmonic mean of 13.1."]}, "run_times": {"this_property": ["r²SCAN single point with band energies, 4 runs (6 atoms, 576 k-points): from 6 s (bands at 192 k-points) to 9 s (bands at 320 k-points) on 4 vCPUs (AMD EPYC), summing to 30 s.", "r²SCAN single point with band energies (6 atoms, 576 k-points, bands at 1,178 k-points): 10 s on 16 vCPUs (AMD EPYC).", "BoltzTraP2, band interpolation and Boltzmann transport, 3 runs (6 atoms, 6 bands): from 8 s (454 irreducible k-points) to 16 s (1,178 irreducible k-points) on 4 vCPUs (AMD EPYC), summing to 36 s.", "Together these used 7.1 vCPU-minutes."]}}